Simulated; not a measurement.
{"material": "monolayer WSe₂ on Sb(01-12)", "family": "contacts to monolayer semiconductors", "design": {"channel": "WSe2", "contact": "Sb", "face": "(01-12)"}, "system": "monolayer WSe₂ on Sb(01-12)", "channel": "WSe₂", "contact": "Sb", "contact_structure": "arsenic type", "contact_face": "(01-12)", "method": "One unstrained sheet on a slab of the contact, relaxed in r²SCAN+rVV10 by our DFT code, with 0.1 eV of Gaussian smearing, from a structure that the learned potential PET-MAD had chosen and relaxed. The free sheet's HSE06 band edges, with spin–orbit shifts from r²SCAN in VASP, are placed by the electrostatic potential at the sheet's innermost atoms. The values are the cells' weighted mean.", "check_against_measurements": {"summary": "Against published spectra of 18 monolayers on clean conductors (such as those of Bruix et al.), hole barriers were 0.20 eV off (root mean square, and 0.64 at worst), and the change from one channel to another 0.13 eV off, while three monolayer transistors' electron barriers (Xing et al. and Liu et al.) were 0.16 to 0.63 eV under the calculated ones. The change from one contact to another is much less sure: in those spectra it was 0.23 eV off, no better than predicting no change (0.20), and in devices, mostly of thicker flakes that were calculated as one sheet, it was 0.34 eV off against 0.42, a gain that rests on one laboratory's series, with only 5 of 14 large calculated changes measured at half their size or more. One more measured contact gave no result, as its relaxation didn't settle. A later comparison, with one spectrum each of MoSSe, WSSe, PtTe₂, phosphorene, arsenene and PbI₂ (such as that of Sakano et al.), was worse: their hole barriers were 0.38 eV off (0.73 for phosphorene), and a change of channel 0.41 eV, against 0.73 for predicting none. Beyond those, only the dichalcogenides of Mo and W, PtSe₂, InSe and GaSe were compared. The other properties, the metallic compounds and most of the other contacts weren't.", "properties": {"electron barrier": {"bar": "missed, with an error of 0.23 eV in a change of contact in spectra, against 0.20 for predicting no change, though it met the bar in devices and, over all the spectra, for a change of channel", "least_change_taken_as_resolved": "0.45 eV"}, "hole barrier": {"bar": "missed, with an error of 0.23 eV in a change of contact in spectra, against 0.20 for predicting no change, though it met the bar in devices and, over all the spectra, for a change of channel", "least_change_taken_as_resolved": "0.45 eV"}}, "failed": {"a barrier's change between two contacts, against spectra": "an error in a change of 0.23 eV, against a bar of 0.40 and 0.20 for predicting no change, though it beat that against devices"}}, "limits": "This is an ideal, clean and static contact to an undoped sheet, unlike a metal that is evaporated straight onto one. The free sheet's edges are moved rigidly, which leaves out the contact's screening of the gap and the mixing of their states. Barriers read from transistors can be far lower. Only Fe, Co and Ni have spin, and no charge density wave is looked for. The sheet can shift one thin slab's work function by up to about 0.3 eV.", "definitions": "The electron barrier is the sheet's conduction edge less the Fermi level, and the hole barrier the Fermi level less its valence edge. The spacing is between the two facing planes of atoms. The work of separation parts the two without letting either relax.", "free_sheet": {"lattice_A": [3.299, 3.299], "ionisation_energy_eV": 5.229, "electron_affinity_eV": 3.48}, "values": {"electron_barrier_eV": 0.724, "hole_barrier_eV": 1.025, "work_function_of_slab_underside_eV": 4.179, "vacuum_level_change_on_adding_sheet_eV": 0.036, "rigid_work_of_separation_J_per_m2": 0.342, "spacing_between_outer_planes_A": 3.479}, "cells": [{"contact_thickness": "8 planes", "contact_strains": [0.0084, 0.0009], "area_A2": 197.9, "weight": 0.5, "values": {"electron_barrier_eV": 0.572, "hole_barrier_eV": 1.178, "work_function_of_slab_underside_eV": 4.029, "vacuum_level_change_on_adding_sheet_eV": 0.032, "rigid_work_of_separation_J_per_m2": 0.327, "spacing_between_outer_planes_A": 3.458}, "largest_force_eV_per_A": 0.032, "structure_from_learned_potential": {"cell_A": [[-1.649, 8.57, 0.0], [-21.442, -8.57, 0.0], [0.0, 0.0, 30.062]], "symbols": ["W", "Se", "Se", "W", "Se", "Se", "W", "Se", "Se", "W", "Se", "Se", "W", "Se", "Se", "W", "Se", "Se", "W", "Se", "Se", "W", "Se", "Se", "W", "Se", "Se", "W", "Se", "Se", "W", "Se", "Se", "W", "Se", "Se", "W", "Se", "Se", "W", "Se", "Se", "W", "Se", "Se", "W", "Se", "Se", "W", "Se", "Se", "W", "Se", "Se", "W", "Se", "Se", "W", "Se", "Se", "W", "Se", "Se", "Sb", "Sb", "Sb", "Sb", "Sb", "Sb", "Sb", "Sb", "Sb", "Sb", "Sb", "Sb", "Sb", "Sb", "Sb", "Sb", "Sb", "Sb", "Sb", "Sb", "Sb", "Sb", "Sb", "Sb", "Sb", "Sb", "Sb", "Sb", "Sb", "Sb", "Sb", "Sb", "Sb", "Sb", "Sb", "Sb", "Sb", "Sb", "Sb", "Sb", "Sb", "Sb", "Sb", "Sb", "Sb", "Sb", "Sb", "Sb", "Sb", "Sb", "Sb", "Sb", "Sb", "Sb", "Sb", "Sb", "Sb", "Sb", "Sb", "Sb", "Sb", "Sb", "Sb", "Sb", "Sb", "Sb", "Sb", "Sb", "Sb", "Sb", "Sb", "Sb", "Sb", "Sb", "Sb", "Sb", "Sb", "Sb", "Sb", "Sb"], "positions_A": [[-29.286, -3.162, 21.299], [-29.277, -1.26, 22.963], [-29.289, -1.259, 19.632], [-30.932, -0.306, 21.308], [-30.922, 1.599, 22.968], [-30.946, 1.598, 19.644], [-25.978, -3.17, 21.299], [-25.991, -1.269, 22.965], [-25.967, -1.261, 19.64], [-27.633, -0.311, 21.295], [-27.638, 1.59, 22.962], [-27.624, 1.593, 19.631], [-29.281, 2.546, 21.295], [-29.281, 4.45, 22.957], [-29.281, 4.455, 19.635], [-24.328, -0.316, 21.319], [-24.348, 1.585, 22.987], [-24.308, 1.595, 19.663], [-25.982, 2.543, 21.307], [-25.996, 4.442, 22.976], [-25.963, 4.447, 19.645], [-21.032, -0.317, 21.365], [-21.05, 1.584, 23.033], [-21.011, 1.586, 19.703], [-22.678, 2.541, 21.349], [-22.7, 4.441, 23.018], [-22.654, 4.449, 19.691], [-24.331, 5.396, 21.333], [-24.35, 7.296, 23.003], [-24.306, 7.301, 19.673], [-17.735, -0.311, 21.397], [-17.738, 1.594, 23.061], [-17.728, 1.593, 19.733], [-19.385, 2.541, 21.391], [-19.393, 4.446, 23.057], [-19.373, 4.444, 19.73], [-21.031, 5.399, 21.381], [-21.046, 7.303, 23.047], [-21.013, 7.304, 19.719], [-16.088, 2.55, 21.398], [-16.078, 4.458, 23.059], [-16.094, 4.452, 19.73], [-17.737, 5.403, 21.4], [-17.733, 7.31, 23.062], [-17.739, 7.302, 19.732], [-12.792, 2.552, 21.363], [-12.772, 4.461, 23.022], [-12.814, 4.454, 19.695], [-14.441, 5.412, 21.379], [-14.423, 7.319, 23.038], [-14.456, 7.312, 19.706], [-16.09, 8.263, 21.388], [-16.074, 10.171, 23.049], [-16.105, 10.164, 19.721], [-9.495, 2.555, 21.319], [-9.477, 4.459, 22.981], [-9.506, 4.456, 19.649], [-11.142, 5.408, 21.334], [-11.124, 7.317, 22.992], [-11.163, 7.312, 19.669], [-12.794, 8.27, 21.349], [-12.772, 10.176, 23.008], [-12.812, 10.171, 19.676], [0.177, 0.041, 16.143], [-4.273, -0.824, 16.142], [-8.716, -1.682, 16.144], [-13.176, -2.546, 16.147], [-17.627, -3.381, 16.145], [-0.65, 4.315, 16.144], [-5.098, 3.463, 16.143], [-9.547, 2.601, 16.144], [-13.988, 1.754, 16.142], [-18.465, 0.883, 16.146], [-14.666, -5.053, 16.142], [-19.12, -5.89, 16.144], [-2.143, 1.808, 16.14], [-6.585, 0.952, 16.142], [-11.035, 0.092, 16.139], [-15.483, -0.752, 16.142], [-19.957, -1.623, 16.144], [-2.96, 6.099, 16.144], [-7.412, 5.238, 16.136], [-11.859, 4.381, 16.141], [-3.268, 6.037, 13.28], [-7.721, 5.18, 13.28], [-12.175, 4.323, 13.28], [-14.979, -5.105, 13.28], [-19.432, -5.962, 13.28], [-2.443, 1.752, 13.28], [-6.897, 0.895, 13.28], [-11.35, 0.038, 13.28], [-15.803, -0.819, 13.28], [-20.257, -1.676, 13.28], [-18.132, 0.954, 13.275], [-22.585, 0.098, 13.275], [-3.947, -0.76, 13.275], [-8.4, -1.617, 13.275], [-12.854, -2.474, 13.275], [-17.307, -3.331, 13.275], [-21.76, -4.188, 13.275], [-4.772, 3.526, 13.275], [-9.225, 2.669, 13.275], [-13.678, 1.812, 13.275], [-4.887, 3.504, 9.857], [-9.34, 2.646, 9.857], [-13.793, 1.789, 9.857], [-18.247, 0.932, 9.857], [-22.7, 0.075, 9.857], [-4.062, -0.782, 9.857], [-8.515, -1.639, 9.857], [-12.969, -2.496, 9.857], [-17.422, -3.353, 9.857], [-21.875, -4.21, 9.857], [-19.75, -1.579, 9.854], [-2.762, 6.134, 9.854], [-7.215, 5.277, 9.854], [-11.668, 4.42, 9.854], [-14.472, -5.007, 9.854], [-18.926, -5.864, 9.854], [-1.937, 1.849, 9.854], [-6.39, 0.992, 9.854], [-10.844, 0.135, 9.854], [-15.297, -0.722, 9.854], [-6.505, 0.97, 7.008], [-10.959, 0.113, 7.008], [-15.412, -0.744, 7.008], [-19.865, -1.601, 7.008], [-2.877, 6.112, 7.008], [-7.33, 5.255, 7.008], [-11.783, 4.398, 7.008], [-14.587, -5.029, 7.008], [-19.041, -5.886, 7.008], [-2.052, 1.827, 7.008], [-21.369, -4.112, 7.0], [-4.38, 3.601, 7.0], [-8.834, 2.744, 7.0], [-13.287, 1.887, 7.0], [-17.74, 1.03, 7.0], [-22.194, 0.173, 7.0], [-3.556, -0.684, 7.0], [-8.009, -1.541, 7.0], [-12.462, -2.398, 7.0], [-16.916, -3.255, 7.0]]}, "structure_after_dft": {"cell_A": [[-1.649, 8.57, 0.0], [-21.442, -8.57, 0.0], [0.0, 0.0, 30.062]], "symbols": ["W", "Se", "Se", "W", "Se", "Se", "W", "Se", "Se", "W", "Se", "Se", "W", "Se", "Se", "W", "Se", "Se", "W", "Se", "Se", "W", "Se", "Se", "W", "Se", "Se", "W", "Se", "Se", "W", "Se", "Se", "W", "Se", "Se", "W", "Se", "Se", "W", "Se", "Se", "W", "Se", "Se", "W", "Se", "Se", "W", "Se", "Se", "W", "Se", "Se", "W", "Se", "Se", "W", "Se", "Se", "W", "Se", "Se", "Sb", "Sb", "Sb", "Sb", "Sb", "Sb", "Sb", "Sb", "Sb", "Sb", "Sb", "Sb", "Sb", "Sb", "Sb", "Sb", "Sb", "Sb", "Sb", "Sb", "Sb", "Sb", "Sb", "Sb", "Sb", "Sb", "Sb", "Sb", "Sb", "Sb", "Sb", "Sb", "Sb", "Sb", "Sb", "Sb", "Sb", "Sb", "Sb", "Sb", "Sb", "Sb", "Sb", "Sb", "Sb", "Sb", "Sb", "Sb", "Sb", "Sb", "Sb", "Sb", "Sb", "Sb", "Sb", "Sb", "Sb", "Sb", "Sb", "Sb", "Sb", "Sb", "Sb", "Sb", "Sb", "Sb", "Sb", "Sb", "Sb", "Sb", "Sb", "Sb", "Sb", "Sb", "Sb", "Sb", "Sb", "Sb", "Sb", "Sb"], "positions_A": [[-29.285, -3.163, 21.314], [-29.274, -1.259, 22.974], [-29.293, -1.262, 19.639], [-30.932, -0.305, 21.321], [-30.918, 1.602, 22.978], [-30.947, 1.595, 19.645], [-25.977, -3.172, 21.312], [-25.992, -1.271, 22.978], [-25.958, -1.266, 19.648], [-27.629, -0.315, 21.301], [-27.639, 1.586, 22.968], [-27.621, 1.591, 19.634], [-29.28, 2.545, 21.299], [-29.282, 4.446, 22.969], [-29.286, 4.459, 19.646], [-24.325, -0.318, 21.335], [-24.353, 1.582, 23.005], [-24.304, 1.595, 19.677], [-25.98, 2.539, 21.319], [-26.0, 4.436, 22.992], [-25.96, 4.448, 19.657], [-21.031, -0.319, 21.389], [-21.056, 1.58, 23.063], [-21.008, 1.59, 19.727], [-22.677, 2.54, 21.373], [-22.702, 4.438, 23.048], [-22.645, 4.45, 19.72], [-24.328, 5.39, 21.357], [-24.353, 7.293, 23.024], [-24.301, 7.294, 19.695], [-17.733, -0.308, 21.426], [-17.738, 1.593, 23.101], [-17.724, 1.602, 19.771], [-19.384, 2.539, 21.428], [-19.391, 4.447, 23.093], [-19.373, 4.44, 19.769], [-21.028, 5.4, 21.416], [-21.047, 7.306, 23.076], [-21.011, 7.304, 19.744], [-16.088, 2.556, 21.441], [-16.073, 4.468, 23.092], [-16.098, 4.45, 19.757], [-17.736, 5.405, 21.431], [-17.735, 7.311, 23.095], [-17.739, 7.306, 19.758], [-12.791, 2.556, 21.391], [-12.768, 4.466, 23.046], [-12.817, 4.454, 19.71], [-14.439, 5.415, 21.402], [-14.419, 7.319, 23.07], [-14.459, 7.321, 19.737], [-16.09, 8.263, 21.425], [-16.068, 10.175, 23.086], [-16.113, 10.165, 19.766], [-9.492, 2.555, 21.329], [-9.474, 4.458, 22.995], [-9.51, 4.46, 19.659], [-11.143, 5.409, 21.351], [-11.117, 7.318, 23.015], [-11.174, 7.317, 19.695], [-12.794, 8.274, 21.382], [-12.763, 10.185, 23.032], [-12.82, 10.167, 19.697], [0.178, 0.057, 16.248], [-4.277, -0.817, 16.246], [-8.698, -1.69, 16.236], [-13.171, -2.557, 16.253], [-17.624, -3.37, 16.24], [-0.661, 4.328, 16.243], [-5.088, 3.463, 16.245], [-9.54, 2.594, 16.253], [-13.977, 1.752, 16.233], [-18.467, 0.883, 16.247], [-14.618, -5.051, 15.997], [-19.073, -5.879, 15.998], [-2.102, 1.825, 15.99], [-6.542, 0.969, 15.993], [-10.978, 0.093, 15.996], [-15.432, -0.751, 15.996], [-19.915, -1.611, 15.994], [-2.919, 6.124, 15.997], [-7.362, 5.247, 15.992], [-11.806, 4.387, 15.993], [-3.268, 6.037, 13.13], [-7.721, 5.18, 13.13], [-12.175, 4.323, 13.13], [-14.979, -5.105, 13.13], [-19.432, -5.962, 13.13], [-2.443, 1.752, 13.13], [-6.897, 0.895, 13.13], [-11.35, 0.038, 13.13], [-15.803, -0.819, 13.13], [-20.257, -1.676, 13.13], [-18.132, 0.954, 13.355], [-22.585, 0.098, 13.355], [-3.947, -0.76, 13.355], [-8.4, -1.617, 13.355], [-12.854, -2.474, 13.355], [-17.307, -3.331, 13.355], [-21.76, -4.188, 13.355], [-4.772, 3.526, 13.355], [-9.225, 2.669, 13.355], [-13.678, 1.812, 13.355], [-4.887, 3.504, 10.005], [-9.34, 2.646, 10.005], [-13.793, 1.789, 10.005], [-18.247, 0.932, 10.005], [-22.7, 0.075, 10.005], [-4.062, -0.782, 10.005], [-8.515, -1.639, 10.005], [-12.969, -2.496, 10.005], [-17.422, -3.353, 10.005], [-21.875, -4.21, 10.005], [-19.75, -1.579, 9.747], [-2.762, 6.134, 9.747], [-7.215, 5.277, 9.747], [-11.668, 4.42, 9.747], [-14.472, -5.007, 9.747], [-18.926, -5.864, 9.747], [-1.937, 1.849, 9.747], [-6.39, 0.992, 9.747], [-10.844, 0.135, 9.747], [-15.297, -0.722, 9.747], [-6.505, 0.97, 6.858], [-10.959, 0.113, 6.858], [-15.412, -0.744, 6.858], [-19.865, -1.601, 6.858], [-2.877, 6.112, 6.858], [-7.33, 5.255, 6.858], [-11.783, 4.398, 6.858], [-14.587, -5.029, 6.858], [-19.041, -5.886, 6.858], [-2.052, 1.827, 6.858], [-21.369, -4.112, 7.143], [-4.38, 3.601, 7.143], [-8.834, 2.744, 7.143], [-13.287, 1.887, 7.143], [-17.74, 1.03, 7.143], [-22.194, 0.173, 7.143], [-3.556, -0.684, 7.143], [-8.009, -1.541, 7.143], [-12.462, -2.398, 7.143], [-16.916, -3.255, 7.143]]}}, {"contact_thickness": "10 planes", "contact_strains": [0.0084, 0.0009], "area_A2": 197.9, "weight": 0.5, "values": {"electron_barrier_eV": 0.876, "hole_barrier_eV": 0.873, "work_function_of_slab_underside_eV": 4.329, "vacuum_level_change_on_adding_sheet_eV": 0.041, "rigid_work_of_separation_J_per_m2": 0.357, "spacing_between_outer_planes_A": 3.499}, "largest_force_eV_per_A": 0.005, "structure_from_learned_potential": {"cell_A": [[-1.649, 8.57, 0.0], [-21.442, -8.57, 0.0], [0.0, 0.0, 33.109]], "symbols": ["W", "Se", "Se", "W", "Se", "Se", "W", "Se", "Se", "W", "Se", "Se", "W", "Se", "Se", "W", "Se", "Se", "W", "Se", "Se", "W", "Se", "Se", "W", "Se", "Se", "W", "Se", "Se", "W", "Se", "Se", "W", "Se", "Se", "W", "Se", "Se", "W", "Se", "Se", "W", "Se", "Se", "W", "Se", "Se", "W", "Se", "Se", "W", "Se", "Se", "W", "Se", "Se", "W", "Se", "Se", "W", "Se", "Se", "Sb", "Sb", "Sb", "Sb", "Sb", "Sb", "Sb", "Sb", "Sb", "Sb", "Sb", "Sb", "Sb", "Sb", "Sb", "Sb", "Sb", "Sb", "Sb", "Sb", "Sb", "Sb", "Sb", "Sb", "Sb", "Sb", "Sb", "Sb", "Sb", "Sb", "Sb", "Sb", "Sb", "Sb", "Sb", "Sb", "Sb", "Sb", "Sb", "Sb", "Sb", "Sb", "Sb", "Sb", "Sb", "Sb", "Sb", "Sb", "Sb", "Sb", "Sb", "Sb", "Sb", "Sb", "Sb", "Sb", "Sb", "Sb", "Sb", "Sb", "Sb", "Sb", "Sb", "Sb", "Sb", "Sb", "Sb", "Sb", "Sb", "Sb", "Sb", "Sb", "Sb", "Sb", "Sb", "Sb", "Sb", "Sb", "Sb", "Sb", "Sb", "Sb", "Sb", "Sb", "Sb", "Sb", "Sb", "Sb", "Sb", "Sb", "Sb", "Sb", "Sb", "Sb", "Sb", "Sb", "Sb", "Sb", "Sb", "Sb"], "positions_A": [[-29.277, -3.149, 24.38], [-29.268, -1.246, 26.044], [-29.28, -1.247, 22.71], [-30.922, -0.294, 24.386], [-30.915, 1.612, 26.046], [-30.934, 1.611, 22.72], [-25.969, -3.157, 24.374], [-25.977, -1.255, 26.039], [-25.963, -1.25, 22.713], [-27.624, -0.298, 24.372], [-27.625, 1.604, 26.039], [-27.617, 1.605, 22.707], [-29.271, 2.558, 24.374], [-29.27, 4.464, 26.038], [-29.274, 4.467, 22.715], [-24.319, -0.304, 24.386], [-24.333, 1.598, 26.053], [-24.306, 1.606, 22.728], [-25.973, 2.556, 24.379], [-25.981, 4.456, 26.047], [-25.96, 4.458, 22.714], [-21.023, -0.306, 24.417], [-21.036, 1.597, 26.085], [-21.007, 1.598, 22.754], [-22.669, 2.553, 24.406], [-22.685, 4.454, 26.074], [-22.65, 4.46, 22.746], [-24.322, 5.407, 24.395], [-24.334, 7.31, 26.063], [-24.302, 7.312, 22.734], [-17.724, -0.299, 24.442], [-17.729, 1.604, 26.108], [-17.717, 1.606, 22.78], [-19.376, 2.552, 24.437], [-19.381, 4.457, 26.104], [-19.364, 4.456, 22.778], [-21.021, 5.411, 24.43], [-21.033, 7.315, 26.095], [-21.007, 7.315, 22.768], [-16.078, 2.562, 24.448], [-16.072, 4.468, 26.109], [-16.08, 4.464, 22.781], [-17.727, 5.414, 24.447], [-17.726, 7.321, 26.108], [-17.726, 7.314, 22.778], [-12.782, 2.564, 24.425], [-12.768, 4.471, 26.085], [-12.796, 4.467, 22.757], [-14.431, 5.424, 24.435], [-14.419, 7.329, 26.096], [-14.438, 7.325, 22.764], [-16.08, 8.274, 24.44], [-16.07, 10.181, 26.104], [-16.089, 10.177, 22.776], [-9.485, 2.567, 24.393], [-9.471, 4.47, 26.057], [-9.491, 4.469, 22.724], [-11.131, 5.42, 24.404], [-11.119, 7.328, 26.066], [-11.147, 7.325, 22.742], [-12.784, 8.282, 24.416], [-12.768, 10.187, 26.077], [-12.796, 10.184, 22.744], [0.164, 0.04, 19.231], [-4.285, -0.826, 19.23], [-8.727, -1.689, 19.231], [-13.19, -2.545, 19.235], [-17.644, -3.379, 19.23], [-0.667, 4.312, 19.232], [-5.106, 3.456, 19.233], [-9.555, 2.601, 19.232], [-14.002, 1.753, 19.225], [-18.48, 0.881, 19.233], [-14.65, -5.047, 19.193], [-19.105, -5.885, 19.197], [-2.129, 1.812, 19.191], [-6.568, 0.954, 19.198], [-11.016, 0.098, 19.188], [-15.468, -0.748, 19.193], [-19.945, -1.618, 19.196], [-2.944, 6.105, 19.199], [-7.394, 5.241, 19.185], [-11.842, 4.381, 19.195], [-3.268, 6.037, 16.264], [-7.721, 5.18, 16.264], [-12.175, 4.323, 16.264], [-14.979, -5.105, 16.264], [-19.432, -5.962, 16.264], [-2.443, 1.752, 16.264], [-6.897, 0.895, 16.264], [-11.35, 0.038, 16.264], [-15.803, -0.819, 16.264], [-20.257, -1.676, 16.264], [-18.132, 0.954, 16.272], [-22.585, 0.098, 16.272], [-3.947, -0.76, 16.272], [-8.4, -1.617, 16.272], [-12.854, -2.474, 16.272], [-17.307, -3.331, 16.272], [-21.76, -4.188, 16.272], [-4.772, 3.526, 16.272], [-9.225, 2.669, 16.272], [-13.678, 1.812, 16.272], [-4.887, 3.504, 13.146], [-9.34, 2.646, 13.146], [-13.793, 1.789, 13.146], [-18.247, 0.932, 13.146], [-22.7, 0.075, 13.146], [-4.062, -0.782, 13.146], [-8.515, -1.639, 13.146], [-12.969, -2.496, 13.146], [-17.422, -3.353, 13.146], [-21.875, -4.21, 13.146], [-19.75, -1.579, 13.094], [-2.762, 6.134, 13.094], [-7.215, 5.277, 13.094], [-11.668, 4.42, 13.094], [-14.472, -5.007, 13.094], [-18.926, -5.864, 13.094], [-1.937, 1.849, 13.094], [-6.39, 0.992, 13.094], [-10.844, 0.135, 13.094], [-15.297, -0.722, 13.094], [-6.505, 0.97, 9.951], [-10.959, 0.113, 9.951], [-15.412, -0.744, 9.951], [-19.865, -1.601, 9.951], [-2.877, 6.112, 9.951], [-7.33, 5.255, 9.951], [-11.783, 4.398, 9.951], [-14.587, -5.029, 9.951], [-19.041, -5.886, 9.951], [-2.052, 1.827, 9.951], [-21.369, -4.112, 9.95], [-4.38, 3.601, 9.95], [-8.834, 2.744, 9.95], [-13.287, 1.887, 9.95], [-17.74, 1.03, 9.95], [-22.194, 0.173, 9.95], [-3.556, -0.684, 9.95], [-8.009, -1.541, 9.95], [-12.462, -2.398, 9.95], [-16.916, -3.255, 9.95], [-8.124, -1.564, 7.036], [-12.577, -2.42, 7.036], [-17.031, -3.278, 7.036], [-21.484, -4.135, 7.036], [-4.495, 3.579, 7.036], [-8.949, 2.722, 7.036], [-13.402, 1.865, 7.036], [-17.855, 1.008, 7.036], [-22.309, 0.151, 7.036], [-3.671, -0.706, 7.036], [-1.546, 1.924, 7.0], [-5.999, 1.068, 7.0], [-10.452, 0.21, 7.0], [-14.906, -0.647, 7.0], [-19.359, -1.504, 7.0], [-2.37, 6.21, 7.0], [-6.824, 5.353, 7.0], [-11.277, 4.496, 7.0], [-14.081, -4.932, 7.0], [-18.534, -5.789, 7.0]]}, "structure_after_dft": {"cell_A": [[-1.649, 8.57, 0.0], [-21.442, -8.57, 0.0], [0.0, 0.0, 33.109]], "symbols": ["W", "Se", "Se", "W", "Se", "Se", "W", "Se", "Se", "W", "Se", "Se", "W", "Se", "Se", "W", "Se", "Se", "W", "Se", "Se", "W", "Se", "Se", "W", "Se", "Se", "W", "Se", "Se", "W", "Se", "Se", "W", "Se", "Se", "W", "Se", "Se", "W", "Se", "Se", "W", "Se", "Se", "W", "Se", "Se", "W", "Se", "Se", "W", "Se", "Se", "W", "Se", "Se", "W", "Se", "Se", "W", "Se", "Se", "Sb", "Sb", "Sb", "Sb", "Sb", "Sb", "Sb", "Sb", "Sb", "Sb", "Sb", "Sb", "Sb", "Sb", "Sb", "Sb", "Sb", "Sb", "Sb", "Sb", "Sb", "Sb", "Sb", "Sb", "Sb", "Sb", "Sb", "Sb", "Sb", "Sb", "Sb", "Sb", "Sb", "Sb", "Sb", "Sb", "Sb", "Sb", "Sb", "Sb", "Sb", "Sb", "Sb", "Sb", "Sb", "Sb", "Sb", "Sb", "Sb", "Sb", "Sb", "Sb", "Sb", "Sb", "Sb", "Sb", "Sb", "Sb", "Sb", "Sb", "Sb", "Sb", "Sb", "Sb", "Sb", "Sb", "Sb", "Sb", "Sb", "Sb", "Sb", "Sb", "Sb", "Sb", "Sb", "Sb", "Sb", "Sb", "Sb", "Sb", "Sb", "Sb", "Sb", "Sb", "Sb", "Sb", "Sb", "Sb", "Sb", "Sb", "Sb", "Sb", "Sb", "Sb", "Sb", "Sb", "Sb", "Sb", "Sb", "Sb"], "positions_A": [[-29.274, -3.152, 24.34], [-29.265, -1.247, 26.002], [-29.281, -1.248, 22.666], [-30.922, -0.292, 24.348], [-30.909, 1.614, 26.008], [-30.939, 1.612, 22.676], [-25.967, -3.159, 24.338], [-25.982, -1.258, 26.006], [-25.953, -1.25, 22.673], [-27.62, -0.301, 24.33], [-27.628, 1.598, 25.999], [-27.611, 1.604, 22.662], [-29.269, 2.557, 24.33], [-29.27, 4.46, 25.998], [-29.271, 4.468, 22.674], [-24.315, -0.306, 24.362], [-24.34, 1.594, 26.033], [-24.293, 1.606, 22.708], [-25.97, 2.55, 24.349], [-25.988, 4.45, 26.019], [-25.951, 4.457, 22.684], [-21.021, -0.307, 24.417], [-21.042, 1.595, 26.086], [-21.001, 1.598, 22.752], [-22.666, 2.553, 24.398], [-22.692, 4.453, 26.069], [-22.64, 4.462, 22.736], [-24.319, 5.404, 24.378], [-24.343, 7.304, 26.051], [-24.292, 7.312, 22.718], [-17.722, -0.294, 24.452], [-17.728, 1.61, 26.119], [-17.716, 1.61, 22.784], [-19.374, 2.552, 24.443], [-19.384, 4.458, 26.113], [-19.362, 4.458, 22.785], [-21.019, 5.412, 24.434], [-21.035, 7.316, 26.102], [-21.0, 7.32, 22.774], [-16.077, 2.567, 24.456], [-16.064, 4.476, 26.116], [-16.086, 4.469, 22.785], [-17.726, 5.417, 24.457], [-17.722, 7.326, 26.118], [-17.732, 7.316, 22.786], [-12.781, 2.568, 24.417], [-12.757, 4.479, 26.074], [-12.809, 4.468, 22.741], [-14.429, 5.429, 24.431], [-14.409, 7.336, 26.092], [-14.448, 7.329, 22.755], [-16.079, 8.277, 24.443], [-16.061, 10.187, 26.106], [-16.097, 10.18, 22.781], [-9.482, 2.569, 24.361], [-9.463, 4.473, 26.024], [-9.499, 4.47, 22.685], [-11.131, 5.422, 24.377], [-11.108, 7.331, 26.039], [-11.157, 7.326, 22.715], [-12.783, 8.285, 24.401], [-12.756, 10.194, 26.058], [-12.807, 10.185, 22.724], [0.153, 0.048, 19.231], [-4.291, -0.828, 19.227], [-8.726, -1.69, 19.219], [-13.194, -2.555, 19.237], [-17.651, -3.376, 19.223], [-0.679, 4.32, 19.226], [-5.114, 3.458, 19.229], [-9.557, 2.589, 19.235], [-14.004, 1.751, 19.216], [-18.49, 0.883, 19.232], [-14.634, -5.053, 19.186], [-19.088, -5.879, 19.19], [-2.118, 1.822, 19.178], [-6.546, 0.959, 19.187], [-10.994, 0.092, 19.188], [-15.443, -0.749, 19.185], [-19.932, -1.614, 19.181], [-2.929, 6.116, 19.192], [-7.377, 5.246, 19.182], [-11.811, 4.382, 19.183], [-3.268, 6.037, 16.276], [-7.721, 5.18, 16.276], [-12.175, 4.323, 16.276], [-14.979, -5.105, 16.276], [-19.432, -5.962, 16.276], [-2.443, 1.752, 16.276], [-6.897, 0.895, 16.276], [-11.35, 0.038, 16.276], [-15.803, -0.819, 16.276], [-20.257, -1.676, 16.276], [-18.132, 0.954, 16.287], [-22.585, 0.098, 16.287], [-3.947, -0.76, 16.287], [-8.4, -1.617, 16.287], [-12.854, -2.474, 16.287], [-17.307, -3.331, 16.287], [-21.76, -4.188, 16.287], [-4.772, 3.526, 16.287], [-9.225, 2.669, 16.287], [-13.678, 1.812, 16.287], [-4.887, 3.504, 13.154], [-9.34, 2.646, 13.154], [-13.793, 1.789, 13.154], [-18.247, 0.932, 13.154], [-22.7, 0.075, 13.154], [-4.062, -0.782, 13.154], [-8.515, -1.639, 13.154], [-12.969, -2.496, 13.154], [-17.422, -3.353, 13.154], [-21.875, -4.21, 13.154], [-19.75, -1.579, 13.086], [-2.762, 6.134, 13.086], [-7.215, 5.277, 13.086], [-11.668, 4.42, 13.086], [-14.472, -5.007, 13.086], [-18.926, -5.864, 13.086], [-1.937, 1.849, 13.086], [-6.39, 0.992, 13.086], [-10.844, 0.135, 13.086], [-15.297, -0.722, 13.086], [-6.505, 0.97, 9.962], [-10.959, 0.113, 9.962], [-15.412, -0.744, 9.962], [-19.865, -1.601, 9.962], [-2.877, 6.112, 9.962], [-7.33, 5.255, 9.962], [-11.783, 4.398, 9.962], [-14.587, -5.029, 9.962], [-19.041, -5.886, 9.962], [-2.052, 1.827, 9.962], [-21.369, -4.112, 9.975], [-4.38, 3.601, 9.975], [-8.834, 2.744, 9.975], [-13.287, 1.887, 9.975], [-17.74, 1.03, 9.975], [-22.194, 0.173, 9.975], [-3.556, -0.684, 9.975], [-8.009, -1.541, 9.975], [-12.462, -2.398, 9.975], [-16.916, -3.255, 9.975], [-8.124, -1.564, 7.069], [-12.577, -2.42, 7.069], [-17.031, -3.278, 7.069], [-21.484, -4.135, 7.069], [-4.495, 3.579, 7.069], [-8.949, 2.722, 7.069], [-13.402, 1.865, 7.069], [-17.855, 1.008, 7.069], [-22.309, 0.151, 7.069], [-3.671, -0.706, 7.069], [-1.546, 1.924, 7.017], [-5.999, 1.068, 7.017], [-10.452, 0.21, 7.017], [-14.906, -0.647, 7.017], [-19.359, -1.504, 7.017], [-2.37, 6.21, 7.017], [-6.824, 5.353, 7.017], [-11.277, 4.496, 7.017], [-14.081, -4.932, 7.017], [-18.534, -5.789, 7.017]]}}], "run_times": ["starting structure from the learned potential PET-MAD, 2 runs (143 to 163 atoms): 58 to 60 s each on 16 vCPUs (AMD EPYC, Intel Xeon).", "r²SCAN+rVV10 relaxation in our DFT code, 2 runs (143 to 163 atoms): 1,400 to 4,335 s each on 60 vCPUs (AMD EPYC, Intel Xeon).", "r²SCAN+rVV10 single point in our DFT code, 2 runs (143 to 163 atoms): 229 to 327 s each on 60 vCPUs (AMD EPYC).", "r²SCAN+rVV10 single points on the whole and its two parts in our DFT code (143 atoms): 472 s on 60 vCPUs (Intel Xeon).", "r²SCAN+rVV10 single points on the whole and its two parts in our DFT code (163 atoms): 303 s on 60 vCPUs (AMD EPYC)."]}